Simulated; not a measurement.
{"formula": "BaNiRuO6", "space_group": "C2", "property": "refractive index and optical absorption", "method": {"name": "r²SCAN+U by independent particles, moved to HSE06's gap, without excitons, local fields, phonons or spin–orbit coupling", "program": "dft", "known_error": "We have no test on magnets, and in our tests on 54 other crystals with direct gaps over 1.2 eV, it missed the refractive index measured below the gap by 3% on average."}, "notes": ["The onsets share the error of HSE06's gap. In our tests on 44 magnetic insulators of 3d metals, HSE06 missed the measured gap, mostly an edge of absorption, by 0.7 eV on average, and was usually too wide.", "The remaining notes are on the crystal's structure and ground state.", "r²SCAN+U can choose the wrong magnetic order, or give one to a crystal that really has none."], "caution": "Some of these results are doubtful; see the notes after them.", "values": {"refractive_index_at_long_wavelengths": 2.84, "electronic_permittivity": 8.05, "refractive_index_at_589_nm": 3.38, "refractive_index_at_589_nm_by_polarisation": {"at 16° from c": 2.73, "at 15° from a": 3.57, "along b": 3.76}, "birefringence_at_long_wavelengths": 0.506, "birefringence_at_589_nm": 1.036, "abbe_number": null, "onset_of_direct_absorption_at_1_per_μm_eV": 1.34, "onset_above_band_gap_eV": 0.05, "onset_of_direct_absorption_at_10_per_μm_eV": 1.63, "direct_absorption_at_589_nm_per_μm": 16, "efficiency_of_an_ideal_solar_cell_0.5_μm_thick_by_direct_absorption_percent": 31.7}, "structure": {"cell": {"a": 5.057, "b": 9.005, "c": 5.593, "beta": 91.35}, "sites": [["Ba", "2a", 0, 0, 0], ["Ni", "2b", 0, 0.3343, 0.5], ["Ru", "2b", 0, 0.6676, 0.5], ["O", "4c", 0.099, 0.5127, 0.3059], ["O", "4c", 0.201, 0.8077, 0.3139], ["O", "4c", 0.2096, 0.207, 0.3013]], "relaxed_in": "r²SCAN+U (U = 2.4 eV on Ni)", "starting_structure": "a calculated one from the Alexandria database"}, "ground_state": {"method": "r²SCAN+U", "program": "dft", "energy_above_hull_meV_per_atom": 85, "magnetic_order": "antiferromagnetic"}, "notes_on_the_results": {"notes": ["Every transition is moved up by 0.91 eV, which makes the least direct gap 1.32 eV, as in HSE06. The band gap in HSE06 is 1.29 eV, and without phonons nothing is absorbed between the two.", "The transition across r²SCAN+U's least direct gap is forbidden or nearly so: its Kane energy 2|p|²/m is under 0.01 eV. No transition at that point up to 3.0 eV higher has a mean Kane energy of 1 eV.", "Some polarisation reaches 1 per μm at 1.33 eV, and at 1.59 eV all of them do, a spread of 0.27 eV. The first polarisation lies along a and the last nearly perpendicular to the ab plane, 84° apart.", "Up to 8 eV, the mean ε₂, smoothed, has peaks of 10 at 2.5 eV, 9.2 at 3.4 eV and 5.5 at 7.5 eV.", "Light of 589 nm lies above the direct gap, so the index there is the real part of a complex one, which we haven't tested and which can change fast with the wavelength. The mean index doesn't rise from 656 nm to 486, where it is 3.53 and 2.77, so it has no Abbe number.", "Sunlight (AM1.5G) offers 36.0 mA/cm² above the band gap of 1.29 eV, of which a film 500 nm thick on a mirror, with no reflection at its front, absorbs 34.6. With only the radiative loss of a perfect absorber with that gap, a film's efficiency would be 31.7%. That is as uncertain as the absorption near the edge.", "The shift exceeds the gap that it corrects, so the strength of the absorption near the edge is uncertain. Where that absorption is strong, the index is uncertain too, even at long wavelengths. In a magnet one shift for all transitions is crude, and those within an ion's own shell, which colour many such crystals, are missing.", "HSE06 can hold up moments and open a false gap in a compound of a 4d or 5d metal that is really a metal, as many ruthenates and molybdates are.", "The remaining notes are on the crystal's structure and ground state.", "The crystal has moments on Ru, which has no U, and in our tests on such compounds the gap in r²SCAN+U was typically a third of HSE06's.", "The ground state leaves out spin–orbit coupling, which is strong on Ru, and can change or remove the moments, and with them the order and any gap."]}, "run_times": {"this_property": ["HSE06 single point with band energies (18 atoms, 36 k-points, bands at 5 k-points, spin-polarised): 1.9 min on 16 vCPUs (Intel Xeon).", "r²SCAN+U single point with independent-particle optics, 2 runs (18 atoms, 144 k-points, spin-polarised): 59 s (1 k-point for the optics, 52 empty bands) and 23 min (85 empty bands) on 16 vCPUs (AMD EPYC).", "Together these used 6.9 vCPU-hours."]}}